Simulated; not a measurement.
{"formula": "Sr4Ag", "space_group": "Pm-3m", "property": "orbital make-up of the electronic states", "method": {"name": "r²SCAN, with Löwdin's projections of the states", "program": "our DFT code", "known_error": "In our tests on 61 crystals, our DFT code and VASP agreed within 0.05 eV on a centre and 1 point on a share nine times in ten, but another choice of orbitals often changes a share by 10 to 60% of itself, and typically moves a centre by 0.1 eV, or by 0.3 for an early metal's d and 0.7 for a metal's p."}, "notes": ["Our DFT code projects the states on free atoms' orbitals, made orthogonal by Löwdin's method, and our own script averages over energy, so counts and shares are approximate.", "The remaining notes are on the crystal's structure and ground state.", "r²SCAN can give a metal moments that are too large, or that the real one lacks, and can choose the wrong order."], "caution": "Some of these results are doubtful; see the notes after them.", "values": {"filled_shells": null, "shares_at_the_fermi_level_percent": null}, "structure": {"cell": {"a": 6.295}, "sites": [["Sr", "1a", 0, 0, 0], ["Sr", "3c", 0, 0.5, 0.5], ["Ag", "1b", 0.5, 0.5, 0.5]], "relaxed_in": "r²SCAN", "starting_structure": "a calculated one from the Alexandria database"}, "ground_state": {"method": "r²SCAN", "program": "our DFT code", "energy_above_hull_meV_per_atom": 33, "magnetic_order": "ferromagnetic"}, "notes_on_the_results": {"notes": ["A run for this analysis departs from the ground state's: a moment differs by 0.16 μB. So one of the two isn't converged, or they are in different states. For that reason its figures, which follow, don't count as the crystal's values. Filled states per atom, of the shells that this analysis covers, with their centre, and in brackets their mean energies around the 10% and the 90% mark: Ag 4d, 9.9 electrons at −5.42 eV (−5.52 to −5.37). Energies are from the Fermi level, and states are counted down to −12 eV. A shell may have gaps between its marks, and a little weight in a distant band can pull either one far out.", "A run for this analysis departs from the ground state's: a moment differs by 0.16 μB. So one of the two isn't converged, or they are in different states. For that reason its figures, which follow, don't count as the crystal's values. States at the Fermi level, per eV and per atom of each element: Sr 4d 0.680 and Ag 4d 0.019. So the states there are 69% Sr 4d and 30% in other orbitals. The d shell of Sr is wide enough to take in part of its neighbours' states, so its share can be too high. All the states, of both spins, per eV and atom: 0.787 at the Fermi level. Below it they average 0.638 over 0.3 eV and 0.654 over 1.5 eV, and above it 1.245 and 1.455. Within 1.5 eV of the Fermi level, and averaged over about 0.1 eV, that density is highest (1.83) at +0.35 eV. It is lowest (0.35) at the lower end of that range."]}, "run_times": {"this_property": ["Our DFT code, r²SCAN single point with density of states, 4 runs (5 atoms, 6×6×6 k-mesh, 11×11×11 k-mesh for the density of states, spin-polarised): 43 to 66 s each on 4 vCPUs (Intel Xeon), summing to 4.0 min.", "Our DFT code, r²SCAN single point with density of states, 4 runs (5 atoms, 9×9×9 k-mesh, 11×11×11 k-mesh for the density of states, spin-polarised): 14 to 30 s each on 16 vCPUs, summing to 73 s.", "Together these used 35 vCPU-minutes.", "Of these, the runs added for the analysis of the shells (methods run: r²SCAN) used 20 vCPU-minutes.", "Of these, the runs added for the analysis of the Fermi level (methods run: r²SCAN) used 15 vCPU-minutes.", "A calculation may also rest on runs that weren't added for it."]}}